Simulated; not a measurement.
{"formula": "BaCaAu3", "space_group": "Cmcm", "property": "Bader charges", "method": {"name": "r²SCAN, with Bader's analysis of the density", "program": "our DFT code", "known_error": "In our tests on over 100 crystals, our DFT code's and VASP's mean charges of an element differed by 0.01 e in the median, and by about 0.3 e at most, in perchlorates, where our DFT code's match a calculation with all the electrons."}, "notes": ["Sites are numbered by element in the order of the structure's list, and are given only where an element's atoms differ by 0.05 e or more.", "A Bader charge is not an oxidation state: in a salt it's usually smaller, and in an alloy it also counts how the atoms share the space.", "Our own script averages the atoms' charges, and gives any maximum of the density on a bond between two like atoms of a non-metal or metalloid to those atoms.", "Electrons between the atoms, as in an electride, count as an atom's unless the density has a maximum there.", "The values leave out spin–orbit coupling."], "values": {"mean_charges_e": {"Ba": 1.36, "Ca": 1.42, "Au": -0.93}, "charges_of_unlike_sites_e": {"Au1": -0.85, "Au2": -0.71, "Au3": -1.22}, "mean_basin_volumes_Å3": {"Ba": 25.9, "Ca": 14.9, "Au": 31.6}}, "structure": {"cell": {"a": 4.114, "b": 28.327, "c": 4.659}, "sites": [["Ba", "4c", 0, 0.0754, 0.25], ["Ca", "4c", 0, 0.793, 0.25], ["Au", "4c", 0, 0.3727, 0.25], ["Au", "4c", 0, 0.4725, 0.25], ["Au", "4c", 0, 0.6859, 0.25]], "relaxed_in": "r²SCAN", "starting_structure": "a calculated one from the Alexandria database"}, "ground_state": {"method": "r²SCAN", "program": "our DFT code", "energy_above_hull_meV_per_atom": 11, "magnetic_order": "none"}, "run_times": {"this_property": ["Our DFT code, r²SCAN single point with Bader charges (10 atoms, 432 k-points): 13 s on 16 vCPUs (AMD EPYC)."]}}